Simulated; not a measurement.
{"formula": "Rb3Pb2Br2Cl5", "space_group": "I4/mmm", "property": "refractive index and optical absorption", "method": {"name": "r²SCAN+rVV10 by independent particles, moved to HSE06's gap, without excitons, local fields, phonons or spin–orbit coupling", "program": "dft", "known_error": "In our tests on 54 crystals with direct gaps over 1.2 eV, it missed the refractive index measured below the gap by 3% on average, while Abbe numbers were about a quarter too high, and absorption near the edge was often only half the measured."}, "notes": ["If p, d or f levels of Pb form a band edge, spin–orbit coupling mixes them, which can shrink the spread between polarisations.", "The onsets share the error of HSE06's gap. In our tests on ten halides of Tl or Pb, HSE06 without spin–orbit coupling missed the measured gap by 0.3 eV on average, either way.", "If this is a halide perovskite, its gap with the coupling is far too narrow: in our tests by 0.5 eV with germanium, and in static cubic cells by 1.1 to 2.1 with tin and 1.5 with lead.", "Coordinates of k are in the reciprocal axes of the conventional cell.", "The remaining notes are on the crystal's structure and ground state.", "Without spin–orbit coupling, the gap in r²SCAN+rVV10 of a halide of Tl or Pb is typically about 10% too narrow.", "With spin–orbit coupling a gap in r²SCAN+rVV10 is usually too narrow, so it needn't be nearer the real one than the gap without."], "caution": "Some of these results are doubtful; see the notes after them.", "values": {"refractive_index_at_long_wavelengths": 1.85, "electronic_permittivity": 3.43, "refractive_index_at_589_nm": 1.94, "birefringence_at_long_wavelengths": 0.017, "birefringence_at_589_nm": 0.005, "abbe_number": 12, "onset_of_direct_absorption_at_1_per_μm_eV": 3.05, "onset_above_band_gap_eV": 0.0, "onset_of_direct_absorption_at_10_per_μm_eV": 3.7, "direct_absorption_at_589_nm_per_μm": 0, "efficiency_of_an_ideal_solar_cell_0.5_μm_thick_by_direct_absorption_percent": 4.0}, "structure": {"cell": {"a": 5.586, "c": 28.112}, "sites": [["Rb", "2a", 0, 0, 0], ["Rb", "4e", 0, 0, 0.1757], ["Pb", "4e", 0, 0, 0.3991], ["Br", "4e", 0, 0, 0.2946], ["Cl", "2b", 0, 0, 0.5], ["Cl", "8g", 0, 0.5, 0.0946]], "relaxed_in": "r²SCAN+rVV10", "starting_structure": "a calculated one from the Alexandria database"}, "ground_state": {"method": "r²SCAN+rVV10", "program": "dft", "energy_above_hull_meV_per_atom": 65, "magnetic_order": "none"}, "notes_on_the_results": {"notes": ["Every transition is moved up by 0.36 eV, which makes the least direct gap 3.05 eV, as in HSE06. That is also its band gap.", "The transition across r²SCAN+rVV10's least direct gap, at the zone-boundary point k = (0.5, 0.5, 0), is allowed: its Kane energy 2|p|²/m is 3.12 eV, as a mean over polarisations (4.7 across c and 0.00 along c). Another strong transition lies only 0.05 eV higher, and isn't counted.", "Some polarisation reaches 1 per μm at 3.05 eV, and at 3.64 eV all of them do, a spread of 0.60 eV. By axis, it is first reached at 3.05 eV across c and 3.64 eV along c.", "Up to 10 eV, the mean ε₂, smoothed by 0.1 eV, has peaks of 3.1 at 5.2 eV, 3.3 at 6.2 eV, 2.6 at 7.7 eV and 2.8 at 9.4 eV.", "Sunlight (AM1.5G) offers 1.6 mA/cm² above the band gap of 3.05 eV, of which a film 500 nm thick on a mirror, with no reflection at its front, absorbs 1.6. With only the radiative loss of a perfect absorber with that gap, a film's efficiency would be 4.0%.", "Spin–orbit coupling, which is left out, narrows the least direct gap by 1.03 eV, and may move the onsets by as much. The absorption at 589 nm could then be much stronger. The Abbe number would be lower, with the edge so near to blue light. A solar cell's efficiency could be far from this one."]}, "run_times": {"this_property": ["HSE06 single point with band energies (12 atoms, 25 k-points, bands at 2 k-points): 15 s on 16 vCPUs (Intel Xeon).", "r²SCAN+rVV10 single point with independent-particle optics (12 atoms, 49 k-points, 127 bands, k·p interpolation between the k-points): 73 s on 4 vCPUs (Intel Xeon).", "r²SCAN+rVV10 single point with independent-particle optics (12 atoms, 49 k-points, 1 k-point for the optics, 30 empty bands): 33 s on 4 vCPUs (Intel Xeon).", "Together these used 11 vCPU-minutes."]}}